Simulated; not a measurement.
{"formula": "SrLaMgTaO6", "space_group": "Pc", "property": "infrared spectrum", "method": {"name": "r²SCAN, from the harmonic vibrations at Γ and the Born charges", "program": "dft", "known_error": "In our tests of r²SCAN on 200 measured infrared and Raman lines of 41 crystals, half of the frequencies were within 1.6% and nine in ten within 7%, soft ones worst, but no intensity was compared with a measurement."}, "notes": ["By symmetry, the optical modes are 28A′ + 29A″, seen in both Raman and infrared spectra.", "Only a few kinds of bond are examined in naming a mode's motion, so it may also stretch others.", "The lines are at their harmonic, transverse frequencies. Stability away from Γ wasn't calculated. Intensities are areas, averaged over directions and for a mole of the formula as it's written. A relative one has the largest as 100. Brackets give the direction of the field that is absorbed. Only the main shares of the kinetic energy are given.", "The values leave out spin–orbit coupling.", "The remaining notes are on the crystal's structure and ground state.", "In a wide-gap oxide of Ti, V, Nb, Ta, Mo or W, the gap in r²SCAN is typically 0 to 15% below the measured edge of absorption, by our tests."], "caution": "Some of these results are doubtful; see the notes after them.", "structure": {"cell": {"a": 5.629, "b": 5.666, "c": 9.751, "beta": 125.24}, "sites": [["Sr", "2a", 0, 0.2248, 0], ["La", "2a", 0.4856, 0.2854, 0.4982], ["Mg", "2a", 0.2448, 0.248, 0.7501], ["Ta", "2a", 0.7448, 0.247, 0.2497], ["O", "2a", 0.0004, 0.4804, 0.7882], ["O", "2a", 0.068, 0.0427, 0.2914], ["O", "2a", 0.4407, 0.4652, 0.2169], ["O", "2a", 0.5013, 0.0345, 0.7092], ["O", "2a", 0.5651, 0.2691, 0.0067], ["O", "2a", 0.9074, 0.2355, 0.4943]], "relaxed_in": "r²SCAN", "starting_structure": "a calculated one from the Materials Project"}, "values": {"infrared_active_lines": 57, "strongest_line_cm-1": 267, "its_intensity_km_per_mol": 862, "total_intensity_km_per_mol": 9454, "highest_polar_longitudinal_frequency_cm-1": 784, "lines": [{"frequency_cm-1": 80, "symmetry": "A′ (⊥ b)", "relative_intensity": 0, "raman_active": true, "kinetic_energy": "La 72%, Ta 19%"}, {"frequency_cm-1": 83, "symmetry": "A″ (∥ b)", "relative_intensity": 0, "raman_active": true, "kinetic_energy": "Ta 38%, La 38%, Sr 16%"}, {"frequency_cm-1": 96, "symmetry": "A′ (⊥ b)", "relative_intensity": 2, "raman_active": true, "kinetic_energy": "Sr 59%, Ta 20%, O 18%"}, {"frequency_cm-1": 97, "symmetry": "A″ (∥ b)", "relative_intensity": 0, "raman_active": true, "kinetic_energy": "La 63%, Sr 28%"}, {"frequency_cm-1": 117, "symmetry": "A′ (⊥ b)", "relative_intensity": 7, "raman_active": true, "kinetic_energy": "La 41%, O 36%, Sr 21%"}, {"frequency_cm-1": 119, "symmetry": "A″ (∥ b)", "relative_intensity": 2, "raman_active": true, "kinetic_energy": "Sr 67%, La 23%"}, {"frequency_cm-1": 129, "symmetry": "A′ (⊥ b)", "relative_intensity": 28, "raman_active": true, "kinetic_energy": "La 63%, O 16%"}, {"frequency_cm-1": 132, "symmetry": "A″ (∥ b)", "relative_intensity": 2, "raman_active": true, "kinetic_energy": "O 37%, La 28%, Ta 20%"}, {"frequency_cm-1": 134, "symmetry": "A″ (∥ b)", "relative_intensity": 35, "raman_active": true, "kinetic_energy": "O 52%, La 40%"}, {"frequency_cm-1": 143, "symmetry": "A″ (∥ b)", "relative_intensity": 12, "raman_active": true, "kinetic_energy": "O 57%, Sr 19%, Ta 17%"}, {"frequency_cm-1": 143, "symmetry": "A′ (⊥ b)", "relative_intensity": 11, "raman_active": true, "kinetic_energy": "Ta 36%, Sr 22%, O 21%"}, {"frequency_cm-1": 144, "symmetry": "A″ (∥ b)", "relative_intensity": 1, "raman_active": true, "kinetic_energy": "Ta 37%, Sr 35%"}, {"frequency_cm-1": 149, "symmetry": "A′ (⊥ b)", "relative_intensity": 26, "raman_active": true, "kinetic_energy": "Sr 70%, Ta 16%"}, {"frequency_cm-1": 160, "symmetry": "A′ (⊥ b)", "relative_intensity": 29, "raman_active": true, "kinetic_energy": "Sr 25%, O 25%, Ta 24%"}, {"frequency_cm-1": 161, "symmetry": "A″ (∥ b)", "relative_intensity": 0, "raman_active": true, "kinetic_energy": "O 42%, Ta 41%"}, {"frequency_cm-1": 164, "symmetry": "A″ (∥ b)", "relative_intensity": 8, "raman_active": true, "kinetic_energy": "Sr 50%, O 28%"}, {"frequency_cm-1": 176, "symmetry": "A″ (∥ b)", "relative_intensity": 0, "raman_active": true, "kinetic_energy": "Sr 34%, La 33%, O 29%"}, {"frequency_cm-1": 178, "symmetry": "A′ (⊥ b)", "relative_intensity": 1, "raman_active": true, "kinetic_energy": "Sr 45%, O 37%, La 18%"}, {"frequency_cm-1": 244, "symmetry": "A′ (⊥ b)", "relative_intensity": 27, "raman_active": true, "kinetic_energy": "O 82%"}, {"frequency_cm-1": 247, "symmetry": "A″ (∥ b)", "relative_intensity": 38, "raman_active": true, "kinetic_energy": "O 83%"}, {"frequency_cm-1": 249, "symmetry": "A′ (⊥ b)", "relative_intensity": 6, "raman_active": true, "kinetic_energy": "O 91%"}, {"frequency_cm-1": 253, "symmetry": "A″ (∥ b)", "relative_intensity": 11, "raman_active": true, "kinetic_energy": "O 91%"}, {"frequency_cm-1": 260, "symmetry": "A′ (⊥ b)", "relative_intensity": 54, "raman_active": true, "kinetic_energy": "O 77%, Ta 18%"}, {"frequency_cm-1": 265, "symmetry": "A″ (∥ b)", "relative_intensity": 67, "raman_active": true, "kinetic_energy": "O 63%, Ta 17%, Mg 15%"}, {"frequency_cm-1": 267, "symmetry": "A′ (⊥ b)", "relative_intensity": 100, "raman_active": true, "kinetic_energy": "O 74%, Ta 23%"}, {"frequency_cm-1": 276, "symmetry": "A′ (⊥ b)", "relative_intensity": 48, "raman_active": true, "kinetic_energy": "O 82%"}, {"frequency_cm-1": 294, "symmetry": "A″ (∥ b)", "relative_intensity": 5, "raman_active": true, "kinetic_energy": "O 74%, Mg 18%"}, {"frequency_cm-1": 304, "symmetry": "A′ (⊥ b)", "relative_intensity": 63, "raman_active": true, "kinetic_energy": "O 73%, Mg 15%"}, {"frequency_cm-1": 305, "symmetry": "A″ (∥ b)", "relative_intensity": 26, "raman_active": true, "kinetic_energy": "O 83%"}, {"frequency_cm-1": 310, "symmetry": "A″ (∥ b)", "relative_intensity": 3, "raman_active": true, "kinetic_energy": "Mg 46%, O 45%"}, {"frequency_cm-1": 317, "symmetry": "A′ (⊥ b)", "relative_intensity": 81, "raman_active": true, "kinetic_energy": "O 86%"}, {"frequency_cm-1": 319, "symmetry": "A″ (∥ b)", "relative_intensity": 24, "raman_active": true, "kinetic_energy": "O 49%, Mg 49%", "motion": "stretches Mg–O"}, {"frequency_cm-1": 344, "symmetry": "A′ (⊥ b)", "relative_intensity": 30, "raman_active": true, "kinetic_energy": "O 56%, Mg 41%"}, {"frequency_cm-1": 351, "symmetry": "A′ (⊥ b)", "relative_intensity": 41, "raman_active": true, "kinetic_energy": "Mg 83%", "motion": "stretches Mg–O"}, {"frequency_cm-1": 352, "symmetry": "A″ (∥ b)", "relative_intensity": 41, "raman_active": true, "kinetic_energy": "Mg 90%", "motion": "stretches Mg–O"}, {"frequency_cm-1": 356, "symmetry": "A′ (⊥ b)", "relative_intensity": 29, "raman_active": true, "kinetic_energy": "Mg 50%, O 46%"}, {"frequency_cm-1": 363, "symmetry": "A′ (⊥ b)", "relative_intensity": 6, "raman_active": true, "kinetic_energy": "O 61%, Mg 37%"}, {"frequency_cm-1": 383, "symmetry": "A″ (∥ b)", "relative_intensity": 0, "raman_active": true, "kinetic_energy": "O 93%"}, {"frequency_cm-1": 406, "symmetry": "A″ (∥ b)", "relative_intensity": 1, "raman_active": true, "kinetic_energy": "O 59%, Mg 30%"}, {"frequency_cm-1": 410, "symmetry": "A′ (⊥ b)", "relative_intensity": 2, "raman_active": true, "kinetic_energy": "O 62%, Mg 26%"}, {"frequency_cm-1": 426, "symmetry": "A″ (∥ b)", "relative_intensity": 2, "raman_active": true, "kinetic_energy": "O 99%"}, {"frequency_cm-1": 434, "symmetry": "A′ (⊥ b)", "relative_intensity": 1, "raman_active": true, "kinetic_energy": "O 100%"}, {"frequency_cm-1": 440, "symmetry": "A′ (⊥ b)", "relative_intensity": 0, "raman_active": true, "kinetic_energy": "O 100%"}, {"frequency_cm-1": 466, "symmetry": "A″ (∥ b)", "relative_intensity": 0, "raman_active": true, "kinetic_energy": "O 83%"}, {"frequency_cm-1": 491, "symmetry": "A″ (∥ b)", "relative_intensity": 0, "raman_active": true, "kinetic_energy": "O 94%"}, {"frequency_cm-1": 556, "symmetry": "A′ (⊥ b)", "relative_intensity": 20, "raman_active": true, "kinetic_energy": "O 99%", "motion": "stretches Ta–O"}, {"frequency_cm-1": 557, "symmetry": "A′ (⊥ b)", "relative_intensity": 2, "raman_active": true, "kinetic_energy": "O 96%", "motion": "stretches Ta–O"}, {"frequency_cm-1": 564, "symmetry": "A″ (∥ b)", "relative_intensity": 7, "raman_active": true, "kinetic_energy": "O 99%", "motion": "stretches Ta–O"}, {"frequency_cm-1": 566, "symmetry": "A″ (∥ b)", "relative_intensity": 62, "raman_active": true, "kinetic_energy": "O 97%", "motion": "stretches Ta–O"}, {"frequency_cm-1": 567, "symmetry": "A′ (⊥ b)", "relative_intensity": 3, "raman_active": true, "kinetic_energy": "O 100%", "motion": "stretches Ta–O"}, {"frequency_cm-1": 577, "symmetry": "A″ (∥ b)", "relative_intensity": 6, "raman_active": true, "kinetic_energy": "O 97%", "motion": "stretches Ta–O"}, {"frequency_cm-1": 584, "symmetry": "A′ (⊥ b)", "relative_intensity": 51, "raman_active": true, "kinetic_energy": "O 98%", "motion": "stretches Ta–O"}, {"frequency_cm-1": 588, "symmetry": "A′ (⊥ b)", "relative_intensity": 67, "raman_active": true, "kinetic_energy": "O 98%", "motion": "stretches Ta–O"}, {"frequency_cm-1": 592, "symmetry": "A″ (∥ b)", "relative_intensity": 2, "raman_active": true, "kinetic_energy": "O 92%", "motion": "stretches Ta–O"}, {"frequency_cm-1": 688, "symmetry": "A″ (∥ b)", "relative_intensity": 0, "raman_active": true, "kinetic_energy": "O 99%", "motion": "stretches Ta–O and Mg–O"}, {"frequency_cm-1": 769, "symmetry": "A″ (∥ b)", "relative_intensity": 0, "raman_active": true, "kinetic_energy": "O 100%", "motion": "stretches Ta–O"}, {"frequency_cm-1": 783, "symmetry": "A′ (⊥ b)", "relative_intensity": 0, "raman_active": true, "kinetic_energy": "O 100%", "motion": "stretches Ta–O"}]}, "ground_state": {"method": "r²SCAN", "program": "dft", "energy_above_hull_meV_per_atom": 0, "magnetic_order": "none"}, "notes_on_the_results": {"notes": ["The second strongest line, at 317 cm⁻¹, is 81% as strong as the strongest, so a small error could make them change places.", "The Born charges, as means over directions and each element's atoms, are 2.50 for Sr, 4.26 for La, 2.49 for Mg, 5.87 for Ta and −2.52 for O. A line's dipole needn't follow from the mean Born charges, since their principal values run from −3.77 to −1.72 for O."]}, "run_times": {"this_property": ["r²SCAN DFPT Γ-point phonons, permittivity and Born charges with their ground state (20 atoms, 36 k-points, further k-points of its own for the field's response): 65 s on 16 vCPUs (AMD EPYC)."]}}